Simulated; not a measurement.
{"title": "Co-reactant's ligand exchange, on TiN(111), with a full layer of NH in the places of the next N: first TiCl₄ binds at N–H and loses Cl as HCl; and in this step NH₃ replaces the grafted group's Cl with NH₂, releasing HCl, helped by one NH₃ from the gas, which leaves bound to the hydrogen halide", "sort": "co-reactant's ligand exchange", "process": "Steps of this sort occur in a co-reactant's half-cycle of atomic layer deposition. These molecules and this surface are one of many combinations that were calculated for comparison, and need not be a working process.", "equation": "N–TiCl₃* + NH₃ + NH₃ → N–TiCl₂(NH₂)* + NH₃·HCl", "notation": "A star marks what is bound to the surface. The atoms before a grafted atom count the surface's hydrogens that its ligands have taken, and it may be bonded to more. Energies from the gas include the helping molecule's own adsorption.", "surface": "TiN(111), with a full layer of NH in the places of the next N, carrying the product of N–H* + TiCl₄ → N–TiCl₃* + HCl. Its Ti atom is bonded to one N and two NH of the face's own", "molecules": ["TiCl₄, titanium tetrachloride", "NH₃, ammonia"], "series": [{"series": "on several surfaces: first TiCl₄ binds at X–H and loses Cl as HCl; and in this step NH₃ replaces the grafted group's Cl with NH₂, releasing HCl, helped by one NH₃ from the gas, which leaves bound to the hydrogen halide", "what_changes": "the surface", "here": "TiN(111), with a full layer of NH in the places of the next N"}, {"series": "on TiN(111), with a full layer of NH in the places of the next N: first TiCl₄ binds at N–H and loses Cl as HCl; and in this step NH₃ replaces the grafted group's Cl with NH₂, releasing HCl, with or without a helper, whose own adsorption counts in energies from the gas", "what_changes": "the helping molecule", "here": "one NH₃ from the gas, which leaves bound to the hydrogen halide"}], "method": {"slab": "The slab was cut from the bulk crystal, with 7 atomic layers, of which 4 are Ti. The lowest 3 are held at the bulk's places. A held layer of O covers its back. The cell has r²SCAN+rVV10's own lattice constants. The full, ordered layer is an idealised ending. For this record DFT relaxed all but the 48 held atoms of the slab's 123 (Ti₄₉N₄₈H₁₁O₁₂Cl₃), in a periodic cell of 10.35 by 10.35 Å at 120° (0.93 nm²) that is 27.5 Å high.", "dft": "Plane-wave PAW DFT in our DFT code, with a cutoff of 540 eV (around which the plane waves fade out), a 3×3 mesh of k-points shifted from Γ by 0.5 and 0.5 of a step, Gaussian smearing of 0.2 eV and a dipole correction. Each gas is one molecule in a box, at the same cutoff. Structures were converged on r²SCAN+rVV10's own forces, to 0.03 eV/Å unless a doubt says otherwise, by our optimiser, in which a learned potential only chooses the next point. Each energy is then a single point with a search for lower electronic states, magnetic ones included. The values in rev-vdW-DF2 and RPBE are such single points on r²SCAN+rVV10's structures, and not those methods' own minima or saddles. RPBE has no dispersion term, so can put a state that dispersion binds, as it does a large adsorbed molecule, far too high.", "search": "Paths were searched with the potential PET-MAD (PET-MAD-S 1.6, learned from r²SCAN without spin), with D3(BJ) added. From 3 choices of reacting atoms it relaxed 224 poses with the bonds half made, tried to climb from 38 of them to saddles, and drove the bonds from 20 other starts, and found 9 paths, repeats included. A second learned potential made 166 further searches for saddles and relaxed 200 poses of the adsorbed gas. The path that is given began as the second potential's proposal. 8 of the lowest paths were then tried in DFT. The record gives one that runs downhill from the gas if there is one, and otherwise the lowest, preferring those without side reactions. Each saddle has a negative curvature in DFT, and was followed down on both sides. A lower path, or another reaction altogether, may exist. Any barrier between the gas and the path's start wasn't searched for in DFT.", "zero_point_terms": "They are harmonic, from the vibrations of 17 atoms at and around the reacting bonds, with all the others held. Each is for r²SCAN+rVV10's own states, and needn't suit a method whose value is between others.", "warnings": "The optimiser's points go through the program's interface for dynamics, which can warn of a trajectory's energy whenever the search jumps to an unrelated structure. A real change of electronic state at a given structure shows against its single point, and is then listed as a doubt."}, "known_errors": ["This sort of step missed our check against measurements. Against 4 measured apparent activation energies, of silanes with silica's OH and of water with Al–CH₃, with zero-point terms added, r²SCAN+rVV10 was off by 0.27 eV on average (31% of their mean size), and too low in 2. On the same structures the error was 0.26 eV (30%) in HSE06-D3(BJ), 0.28 eV (33%) in rev-vdW-DF2, 0.48 eV (56%) in RPBE. Of 5 differences over 0.3 eV between those cases, r²SCAN+rVV10 had the right sign in 3, and was off by 0.45 eV (55%) on average. One reference was measured in supercritical CO₂, and one is our slope through two measured rates. No barrier of a metal precursor, or on a nitride, was checked. As a rough test of energies, one molecule's ligand exchanges in r²SCAN+rVV10 released this share of a whole cycle's measured heat, which includes the film's condensation: 72% for Al₂O₃.", "In 97 random steps of this kind, searched with one potential, a second search with twice the tries found a path more than 0.1 eV lower, or one with no barrier, in 16, where barriers averaged 0.9 eV. Three slower ones hadn't ended, and neither search can find a mechanism that wasn't among its routes.", "On our structures, mostly of non-metals, VASP's single points repeated 133 of r²SCAN+rVV10's barriers to 0.008 eV on average (1% of their mean size), and 159 reaction energies to 0.012 eV (1%). A finer k-mesh moved such values by under 0.01 eV on average (under 1%), and by 0.17 eV at most.", "Energies are electronic ones, extrapolated to no smearing, with no zero-point, thermal or entropy terms and no spin–orbit coupling. They hold for this slab and coverage, and the slab's size wasn't varied for this case."], "doubts": ["Some of these results are doubtful; see the notes after them."], "reacting_bonds": {"site_and_mechanism": "at the grafted Ti, with NH₃ taking the proton", "bonds_to_form": ["Ti120–N124"], "bonds_to_break": ["N124–H125", "Ti120–Cl121"], "pairs_that_the_search_drew_together": ["H125–N128", "H125–Cl121"]}, "outcome": "One saddle was found on the path. The path's largest rise is from the adsorbed complex to the products apart.", "values": [{"quantity": "barrier, for a later part of the step", "definition": "The energy of the saddle less that of the adsorbed complex. The path itself starts 0.52 eV above the latter, and no barrier between those two was calculated.", "eV": {"r²SCAN+rVV10": 0.76, "rev-vdW-DF2": 0.64, "RPBE": 0.51}, "agreement": "The slab's 2 methods with dispersion span 0.12 eV, or 16% of r²SCAN+rVV10's value.", "zero_point_term_to_add_eV": {"r²SCAN+rVV10": 0.02}}, {"quantity": "saddle's energy from the gas, for a later part of the step", "definition": "The energy of the saddle less that of the reactants apart. It's negative where the saddle lies below the gas's level.", "eV": {"r²SCAN+rVV10": -0.56, "rev-vdW-DF2": -0.6, "RPBE": 0.01}, "agreement": "The slab's 2 methods with dispersion agree on the sign, and span 0.04 eV, or 7% of r²SCAN+rVV10's value.", "zero_point_term_to_add_eV": {"r²SCAN+rVV10": 0.17}}, {"quantity": "reverse barrier, for a part of the step", "definition": "The energy of the saddle less that of intermediate 2.", "eV": {"r²SCAN+rVV10": 0.7, "rev-vdW-DF2": 0.59, "RPBE": 0.39}, "agreement": "The slab's 2 methods with dispersion span 0.11 eV, or 16% of r²SCAN+rVV10's value.", "zero_point_term_to_add_eV": {"r²SCAN+rVV10": -0.03}}, {"quantity": "largest rise", "definition": "Each method's own largest rise from one state to a later one, between the reactants and the products, among the states that it calculated. In r²SCAN+rVV10 it's from the adsorbed complex to the products apart.", "eV": {"r²SCAN+rVV10": 1.81, "rev-vdW-DF2": 1.71, "RPBE": 1.05}, "agreement": "The slab's 2 methods with dispersion span 0.10 eV, or 6% of r²SCAN+rVV10's value.", "zero_point_term_to_add_eV": {"r²SCAN+rVV10": -0.15}}, {"quantity": "adsorption energy", "definition": "The energy of the adsorbed complex less that of the reactants apart. It's negative where the gas binds, before it reacts. Only places near the reacting sites were searched.", "eV": {"r²SCAN+rVV10": -1.32, "rev-vdW-DF2": -1.24, "RPBE": -0.5}, "agreement": "The slab's 2 methods with dispersion agree on the sign, and span 0.08 eV, or 6% of r²SCAN+rVV10's value. RPBE, without dispersion, has the same sign as r²SCAN+rVV10.", "zero_point_term_to_add_eV": {"r²SCAN+rVV10": 0.15}}, {"quantity": "reaction energy", "definition": "The energy of the products apart less that of the reactants apart. It's negative where the step releases energy. The surface after was relaxed from this path's end, and may not be in its lowest form.", "eV": {"r²SCAN+rVV10": 0.49, "rev-vdW-DF2": 0.47, "RPBE": 0.55}, "agreement": "The slab's 2 methods with dispersion agree on the sign, and span 0.02 eV, or 4% of r²SCAN+rVV10's value. RPBE, without dispersion, has the same sign as r²SCAN+rVV10.", "zero_point_term_to_add_eV": {"r²SCAN+rVV10": 0.0}}, {"quantity": "reaction energy before anything leaves", "definition": "The energy of the path's end less that of the reactants apart.", "eV": {"r²SCAN+rVV10": -0.63, "rev-vdW-DF2": -0.55, "RPBE": 0.18}, "agreement": "The slab's 2 methods with dispersion agree on the sign, and span 0.08 eV, or 13% of r²SCAN+rVV10's value. RPBE, without dispersion, has the opposite sign to r²SCAN+rVV10.", "zero_point_term_to_add_eV": {"r²SCAN+rVV10": 0.16}}, {"quantity": "desorption energy of what leaves", "definition": "The energy of the products apart less that of the path's end. It includes the surface's relaxation afterwards, and no barrier to it was searched for.", "eV": {"r²SCAN+rVV10": 1.12, "rev-vdW-DF2": 1.02, "RPBE": 0.38}, "agreement": "The slab's 2 methods with dispersion agree on the sign, and span 0.10 eV, or 9% of r²SCAN+rVV10's value. RPBE, without dispersion, has the same sign as r²SCAN+rVV10.", "zero_point_term_to_add_eV": {"r²SCAN+rVV10": -0.16}}], "notes": ["Where two minima follow each other on the path, the saddle between them wasn't located. They can differ in conformation or in bonding.", "A separate search over sites and conformers found no product of this equation alone that lies more than 0.05 eV below this path's.", "No rate is given, since the barrier or the vibrations that were calculated don't support one."], "states": {"about": "All of these are r²SCAN+rVV10's, unless a key names another method. An atom's number is its place in the cell, and a bonded neighbour is any atom within about 1.3 times the sum of the covalent radii, which at a saddle can be a mere contact. Energies count from the surface before the step, with any arriving gas far away. An imaginary wavenumber is from DFT's curvature along a direction that the optimiser's model gave, so its size is a lower limit. Stiff vibrations are the harmonic ones above 1300 cm⁻¹, of the atoms around the reacting bonds alone. Where a molecule has no bound empty level, its LUMO is a state of its box. A d band's centre is taken from 10 eV below the Fermi level to 5 eV above. The dipole is the whole cell's, and is positive where its positive end is on top.", "in_order": [{"state": "the surface before the step", "is": "a minimum", "lengths_Å": {"Ti120–Cl121": 2.43}, "stiff_vibrations_per_cm": [3395, 3400], "bonded_neighbours_Å": {"Ti120": "N101 1.95, N95 2.21, N102 2.21, Cl123 2.31, Cl122 2.31, Cl121 2.43", "Cl121": "Ti120 2.43"}, "bader_charges_e": {"Ti120": 2.08, "Cl121": -0.68}, "work_function_eV": 5.4, "d_band_centres_from_the_fermi_level_eV": {"Ti120": 0.44}, "dipole_e_Å": 0.26}, {"state": "the first arriving gas", "is": "a molecule of NH₃", "lengths_Å": {"N124–H125": 1.01}, "stiff_vibrations_per_cm": [1670, 1671, 3475, 3592, 3594], "bonded_neighbours_Å": {"N124": "H127 1.01, H125 1.01, H126 1.01", "H125": "N124 1.01"}, "bader_charges_e": {"N124": -1.05, "H125": 0.35}, "homo_lumo_gap_eV": {"r²SCAN+rVV10": 6.23}}, {"state": "the second arriving gas", "is": "a molecule of NH₃", "stiff_vibrations_per_cm": [1670, 1671, 3475, 3592, 3594], "bonded_neighbours_Å": {"N128": "H131 1.01, H129 1.01, H130 1.01"}, "bader_charges_e": {"N128": -1.05}, "homo_lumo_gap_eV": {"r²SCAN+rVV10": 6.23}}, {"state": "the adsorbed complex", "is": "a minimum off the path, the lowest that was found with the gas whole, which may lie at another site", "energy_eV": -1.32, "lengths_Å": {"N124–H125": 1.02, "H125–N128": 4.91, "N128–H86": 1.98, "N124–H92": 2.06}, "bonded_neighbours_Å": {"H86": "N85 1.04", "H92": "N91 1.03", "N124": "H126 1.01, H125 1.02, H127 1.02", "H125": "N124 1.02", "N128": "H130 1.01, H129 1.01, H131 1.02"}, "bader_charges_e": {"H86": 0.46, "H92": 0.45, "N124": -1.11, "H125": 0.39, "N128": -1.11, "sum over the atoms from the gas": 0.07}, "work_function_eV": 4.7, "dipole_e_Å": 0.62}, {"state": "the path's start", "is": "a minimum", "energy_eV": -0.79, "lengths_Å": {"Ti120–N124": 4.94, "N124–H125": 1.02, "Ti120–Cl121": 5.61, "H125–N128": 5.29, "H125–Cl121": 2.5}}, {"state": "intermediate 1", "is": "a minimum", "energy_eV": -0.92, "lengths_Å": {"Ti120–N124": 5.34, "N124–H125": 1.02, "Ti120–Cl121": 4.69, "H125–N128": 4.38, "H125–Cl121": 2.38}}, {"state": "the saddle", "is": "a saddle", "energy_eV": -0.56, "lengths_Å": {"Ti120–N124": 3.6, "N124–H125": 1.02, "Ti120–Cl121": 5.98, "H125–N128": 3.81, "H125–Cl121": 2.31}, "angles_deg": {"H125–N124–Ti120": 127, "Cl121–Ti120–N124": 29}, "imaginary_wavenumber_per_cm": 37, "bonded_neighbours_Å": {"Ti120": "N101 1.90, N95 1.98, N102 2.14, Cl123 2.31, Cl122 2.36", "Cl121": "none", "N124": "H126 1.01, H127 1.02, H125 1.02", "H125": "N124 1.02", "N128": "H129 1.01, H131 1.02, H130 1.02"}, "bader_charges_e": {"Ti120": 2.02, "Cl121": -0.74, "N124": -1.11, "H125": 0.43, "N128": -1.11}, "work_function_eV": 5.17, "dipole_e_Å": 0.38}, {"state": "intermediate 2", "is": "a minimum", "energy_eV": -1.26, "lengths_Å": {"Ti120–N124": 2.2, "N124–H125": 1.03, "Ti120–Cl121": 4.79, "H125–N128": 3.71, "H125–Cl121": 2.19}, "bonded_neighbours_Å": {"Ti120": "N101 1.91, N95 2.08, N102 2.14, N124 2.20, Cl123 2.33, Cl122 2.50", "Cl121": "none", "N124": "H126 1.02, H127 1.02, H125 1.03, Ti120 2.20", "H125": "N124 1.03", "N128": "H131 1.01, H129 1.02, H130 1.02"}, "bader_charges_e": {"Ti120": 2.08, "Cl121": -0.75, "N124": -1.17, "H125": 0.45, "N128": -1.1}, "work_function_eV": 5.03, "dipole_e_Å": 0.45}, {"state": "the path's end", "is": "a minimum", "energy_eV": -0.63, "lengths_Å": {"Ti120–N124": 1.96, "N124–H125": 1.74, "Ti120–Cl121": 4.94, "H125–N128": 1.07, "H125–Cl121": 3.15}, "bonded_neighbours_Å": {"Ti120": "N101 1.92, N124 1.96, N102 2.18, N95 2.25, Cl123 2.41, Cl122 2.46", "Cl121": "none", "N124": "H127 1.01, H126 1.02, Ti120 1.96", "H125": "N128 1.07", "N128": "H130 1.01, H131 1.02, H129 1.06, H125 1.07"}, "bader_charges_e": {"Ti120": 2.11, "Cl121": -0.77, "N124": -1.27, "H125": 0.51, "N128": -1.11}, "work_function_eV": 3.85, "dipole_e_Å": 1.05}, {"state": "the surface after the step", "is": "a minimum", "lengths_Å": {"Ti120–N124": 1.92}, "stiff_vibrations_per_cm": [1501, 3361, 3414, 3498, 3598], "bonded_neighbours_Å": {"Ti120": "N124 1.92, N101 1.94, N102 2.21, N95 2.35, Cl123 2.35, Cl122 2.44", "N124": "H126 1.01, H127 1.01, Ti120 1.92"}, "bader_charges_e": {"Ti120": 2.1, "N124": -1.22}, "work_function_eV": 4.73, "dipole_e_Å": 0.61}, {"state": "the leaving gas", "is": "a molecule of NH₄Cl", "lengths_Å": {"H125–N128": 1.57, "H125–Cl121": 1.38}, "stiff_vibrations_per_cm": [1658, 1658, 1727, 3479, 3605, 3606], "bonded_neighbours_Å": {"Cl121": "H125 1.38", "H125": "Cl121 1.38", "N128": "H130 1.01, H129 1.01, H131 1.01"}, "bader_charges_e": {"Cl121": -0.56, "H125": 0.42, "N128": -1.05}, "homo_lumo_gap_eV": {"r²SCAN+rVV10": 6.23}}]}, "structures": {"about": "Positions in Å of the reacting groups and the atoms that hold them, with the vacuum along +z. The slab is periodic in its plane, so two bonded atoms may be printed a cell apart. The minima and saddles are r²SCAN+rVV10's.", "the path's start": "N95 2.69 4.46 15.46; N101 5.16 3.03 15.41; N102 5.13 5.89 15.46; Ti120 4.46 4.25 16.59; Cl121 9.19 1.59 18.02; Cl122 6.07 4.84 18.16; Cl123 3.15 3.20 18.20; N124 10.17 4.97 18.11; H125 9.80 4.01 18.13; H126 11.03 4.93 18.65; H127 9.52 5.52 18.66; N128 5.76 0.60 18.06; H129 5.64 -0.09 18.79; H130 6.73 0.93 18.13; H131 5.17 1.39 18.30", "the saddle": "N95 2.68 4.45 15.51; N101 5.15 3.07 15.40; N102 5.14 5.90 15.41; Ti120 4.33 4.30 16.59; Cl121 9.26 1.25 18.04; Cl122 4.68 5.85 18.33; Cl123 3.57 2.78 18.15; N124 7.59 4.11 18.11; H125 8.15 3.26 18.27; H126 8.03 4.87 18.62; H127 6.69 3.97 18.58; N128 5.95 0.16 18.07; H129 5.79 -0.56 18.77; H130 6.93 0.43 18.15; H131 5.40 0.96 18.36", "the path's end": "N95 2.65 4.46 15.44; N101 5.15 3.05 15.42; N102 5.14 5.89 15.44; Ti120 4.48 4.27 16.74; Cl121 8.75 2.29 18.26; Cl122 3.52 6.07 18.13; Cl123 3.31 2.66 18.10; N124 6.03 4.35 17.94; H125 5.81 3.06 19.10; H126 6.94 3.92 17.82; H127 6.11 5.15 18.57; N128 6.07 2.16 19.61; H129 7.05 1.96 19.26; H130 6.06 2.28 20.62; H131 5.40 1.45 19.33"}, "notes_on_the_results": {"doubts": ["N124–H125 parted between intermediate 2 and the path's end, where no saddle was located, so the saddles given are those of other parts of the step.", "The path's start lies 0.52 eV above the adsorbed complex. No path up to it was converged, so a higher saddle may lie there. Or a much easier way may start from that complex.", "At the path's start Ti120–Cl121 parted already. No saddle was located for that, and one may lie higher.", "At the saddle none of the step's own bonds is clearly forming or breaking: each is either well beyond a bond's length or little changed by the unstable mode, in which H126 moves most. So it's either a very loose saddle or that of another motion on the way, such as a group's turning. Values that rest on it are this path's, and a better path may lie lower."]}, "run_times": ["search for the lowest product with the learned potential PET-MAD and D3(BJ), 2 runs (125 to 131 atoms): 365 to 377 s each on 16 vCPUs (AMD EPYC, Intel Xeon).", "first guesses at the step's saddles with the learned potential PET-MAD and D3(BJ), 2 runs (125 to 131 atoms): 300 to 498 s each on 16 vCPUs (AMD EPYC).", "relaxations with a learned potential, and not DFT, 3 runs (123 to 131 atoms): 30 to 60 s each on one shared H100.", "checks of the proposed structures with the learned potential PET-MAD and D3(BJ), 3 runs (125 to 131 atoms): 24 to 252 s each on 8 vCPUs (AMD EPYC, Intel Xeon).", "r²SCAN+rVV10 relaxation in our DFT code, with the learned potential PET-MAD choosing the steps, 13 runs (120 to 131 atoms): 93 to 313 s each on 16 vCPUs (AMD EPYC, Intel Xeon).", "r²SCAN+rVV10 single point in our DFT code, with a search for lower electronic states, 18 runs (120 to 131 atoms): 451 to 3,086 s each on 16 vCPUs (AMD EPYC, Intel Xeon).", "r²SCAN+rVV10 relaxation of a molecule in our DFT code, with the learned potential PET-MAD choosing the steps, 3 runs (4 to 6 atoms): 14 to 23 s each on 8 vCPUs (AMD EPYC).", "r²SCAN+rVV10 single point of a molecule in our DFT code, with a search for lower electronic states, 3 runs (4 to 6 atoms): 18 to 37 s each on 8 vCPUs (AMD EPYC, AMD EPYC 9755).", "search for the step's paths with the learned potential PET-MAD and D3(BJ) (131 atoms): 13,013 s on 16 vCPUs (AMD EPYC).", "searches for saddles and their ends with a learned potential, and not DFT, 3 runs (131 atoms): 32 to 616 s each on one shared H100.", "turning groups about their bonds, with no energies: 3 s on 4 vCPUs (AMD EPYC).", "r²SCAN+rVV10 search for saddles and their ends in our DFT code, with the learned potential PET-MAD choosing the steps (131 atoms): 17,736 s on 16 vCPUs (Intel Xeon).", "rev-vdW-DF2 single point of a molecule in our DFT code, with a search for lower electronic states, 2 runs (4 to 6 atoms): 10 to 21 s each on 8 vCPUs (AMD EPYC, AMD EPYC 9755).", "RPBE single point of a molecule in our DFT code, with a search for lower electronic states, 2 runs (4 to 6 atoms): 6 to 9 s each on 8 vCPUs (AMD EPYC, AMD EPYC 9755).", "rev-vdW-DF2 single point in our DFT code, with a search for lower electronic states, 2 runs (123 to 131 atoms): 763 to 963 s each on 16 vCPUs (Intel Xeon).", "RPBE single point in our DFT code, with a search for lower electronic states, 2 runs (123 to 131 atoms): 330 to 1,220 s each on 16 vCPUs (AMD EPYC, Intel Xeon).", "rev-vdW-DF2 single points on 4 structures in our DFT code, with a search for lower electronic states (131 atoms): 1,836 s on 16 vCPUs (AMD EPYC).", "RPBE single points on 4 structures in our DFT code, with a search for lower electronic states (131 atoms): 2,225 s on 16 vCPUs (Intel Xeon).", "r²SCAN+rVV10 force constants by finite differences in our DFT code, 6 runs (123 to 131 atoms): 2,940 to 8,957 s each on 16 vCPUs (AMD EPYC, AMD EPYC 9755, Intel Xeon).", "r²SCAN+rVV10 force constants by finite differences in our DFT code, 2 runs (4 to 6 atoms): 44 to 111 s each on 8 vCPUs (AMD EPYC)."]}